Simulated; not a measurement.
{"formula": "ZnCo2O4", "space_group": "Fd-3m", "property": "the optical frequencies, with the atoms that move in each", "method": {"name": "lattice dynamics at Γ, starting from the crystal as relaxed in B3LYP", "program": "our DFT code", "run_in": "B3LYP", "as_run": ["Our DFT code calculated the vibrations at Γ by perturbation theory in B3LYP, for the relaxed crystal. The force constants come from a coarser k-mesh than usual, and are corrected by the change that r²SCAN shows between the two."], "in_general": "The harmonic frequencies at the zone centre of the primitive cell are calculated in the ground state's own method and magnetic order, for a metal or an insulator. They leave out the longitudinal shift, anharmonicity and the rest of the zone, so they can't show that a crystal is stable. Against 15 or more crystals' measurements, r²SCAN's and HSE06's highest frequency was typically 2 or 3% off, more if soft. Our DFT code gives the force constants, or VASP the forces on displaced atoms, from which our own scripts take them. The scripts impose the crystal's symmetry and the acoustic sum rule, and find the modes."}, "notes": ["Our DFT code calculated the vibrations at Γ by perturbation theory in B3LYP, for the relaxed crystal. The force constants come from a coarser k-mesh than usual, and are corrected by the change that r²SCAN shows between the two."], "values": {"lowest_optical_vibration_at_Γ_in_cm⁻¹": 187, "highest_vibration_at_Γ_without_the_longitudinal_shift_in_cm⁻¹": 726}, "structure": {"origin_choice": 2, "cell": {"a": 8.137}, "sites": [["Zn", "8a", 0.125, 0.125, 0.125], ["Co", "16d", 0.5, 0.5, 0.5], ["O", "32e", 0.2645, 0.2645, 0.2645]], "relaxed_in": "B3LYP", "starting_structure": "a calculated one from the Materials Project"}, "notes_on_the_results": {"notes": ["Optical vibrations at Γ in cm⁻¹, each with the element that has the largest share of its kinetic energy: 187 (×3, 95% Zn), 203 (×3, 65% Zn), 253 (×3, 78% Co), 370 (×2, 100% Co), 393 (×3, 83% Co), 469 (×3, 100% O), 481 (100% Co), 506 (×2, 100% O), 521 (×3, 78% O), 530 (×2, 100% O), 531 (×3, 96% O), 562 (×3, 73% O), 635 (×3, 99% O), 661 (×3, 83% O), 698 (100% O), 726 (100% O). In a polar crystal these are the transverse frequencies.", "Each element's frequency in cm⁻¹, if one of its atoms moved in every primitive cell, all in step, with the other atoms held, as a root mean square over sites and directions: Zn 213, Co 379 and O 550. The root mean square of all the frequencies at Γ, with the three acoustic ones as zero, is 470 cm⁻¹."]}, "run_times": {"this_calculation": ["Our DFT code, B3LYP DFPT Γ-point phonons with their ground state (14 atoms, 4×4×4 k-mesh): 5.4 min on 16 vCPUs (AMD EPYC).", "Our DFT code, r²SCAN DFPT Γ-point phonons with their ground state (14 atoms, 4×4×4 k-mesh): 28 s on 4 vCPUs (AMD EPYC).", "Our DFT code, r²SCAN DFPT Γ-point phonons with their ground state (14 atoms, 5×5×5 k-mesh): 38 s on 16 vCPUs (AMD EPYC).", "Together these used 99 vCPU-minutes."]}}